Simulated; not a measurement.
{"material": "amorphous SiO₂/largely crystalline HfO₂ with an oxide layer of 50% In and 50% Nb, at 10.9×10¹⁴ cations/cm²", "family": "thinner and thicker dipole layers between amorphous silica and largely crystalline hafnia", "design": {"dopant": "Nb", "codopant": "In", "share": 50, "cations": 12}, "added_cations_1e14_per_cm2": {"In": 5.44, "Nb": 5.44}, "method": "Learned potentials made this structure. NEP89 quenched the two films, and PET-MAD relaxed them, and then, with every mass set to 25 u, melted the middle of the stack at 5000 K, held it at 3200 K for 4.5 ps, cooled it to 1400 K in 9 ps and then to 100 K, and relaxed it. r²SCAN at 500 eV (PAW, Γ point, dipole correction) then relaxed it for up to 12 steps, towards 0.12 eV/Å. Atoms tagged 0 stayed where the potentials put them, and those tagged 2 moved as one body. The undoped stacks' and crystalline oxides' values were calculated beforehand in the DFT code, with the same PAW files. A threshold shift is the vacuum step of a blank, which is the same stack with a layer of HfO₂, less this stack's. The blank's layer has as many cations as this one. What HSE06 adds to the blank is taken from a blank with eight. No cell was tested for whether bonds still join the silica to the hafnia.", "check_against_measurements": "At this dose the method failed its check. With La, Al and Y, mean shifts from the blank were 0.37 V off, where predicting no shift gives 0.29, though the three came out in the measured order. From the stack with no layer, which wasn't the check's zero, they were 0.20 V off. The measured values were interpolated or scaled from other doses, and the other elements and quantities are unchecked at this one. No measured shift was compared for In. No measured shift was compared for Nb.", "limits": "There is no silicon channel, gate metal or fixed charge, and the layer was put at the interface by hand. The potentials have no explicit long-range electrostatics. PET-MAD's energies favour large dipoles more than r²SCAN's do, so it probably exaggerates differences between layers. The slab's free faces can set its gap. The melt's height is fixed by an assumed volume for each oxide, which the added thickness mostly repeats.", "note": "This is one small glass. Its step scatters from glass to glass by 0.6 to 1.2 V, depending on the layer, so only the mean of many is a prediction. A state's shares are as the DFT code divides it among the atoms, and another division would give other shares.", "zero_of_the_shifts": "The blank only adds HfO₂ to HfO₂, which should shift nothing, yet its vacuum step lies 0.41 ± 0.05 V from that of the stack with no layer, for an unknown cause. So the zero of these shifts is unsure by about that much, and those from the blank were mostly more negative than the measured ones. This layer's mean shift is negative from the blank and positive from the stack with no layer, so the calculation doesn't show which way it moves a threshold.", "threshold_shift_of_all_cells_V": {"mean": -0.185, "standard_error": 0.071, "cells": 127, "mean_from_the_stack_with_no_layer": 0.226}, "r2SCAN": {"vacuum_step_hafnia_less_silica_eV": -0.886, "slab_gap_eV": 2.921, "highest_filled_state_shares": {"O": 0.96, "Si": 0.0, "Hf": 0.04, "Nb": 0.0, "In": 0.0}, "lowest_empty_state_shares": {"O": 0.42, "Si": 0.01, "Hf": 0.02, "Nb": 0.31, "In": 0.24}, "threshold_shift_V": -0.801, "largest_force_left_eV_per_angstrom": 0.109, "dopants": {"In": {"effective_coordination_number": 4.74, "oxygen_bond_angstrom": 2.113, "share_of_its_oxygens_on_Si": 0.17, "share_of_its_oxygens_on_Hf": 0.5}, "Nb": {"effective_coordination_number": 4.89, "oxygen_bond_angstrom": 1.942, "share_of_its_oxygens_on_Si": 0.19, "share_of_its_oxygens_on_Hf": 0.58}}, "Si_O_Si_bridges": 43, "oxygens_on_one_Si": 10, "O_O_bonds": 0}, "structure_from_the_learned_potentials": {"cell_angstrom": [10.5, 10.5, 31.0], "elements": "O O O O O Si O Si O O O O Si O Si O Si O Si O O O O Si O Si Si Si O Si O O O Si O Si Si O Si Si O O Si O O Si O Si O O O O O O O Si Si O O O O Si O O O O O O Si O O Si O Hf O O O O Hf Hf O O Hf O O Hf O O Hf O Hf O O O O O Hf O Hf O O O O O O O Hf O O O Hf Hf Hf O O Hf O Hf Hf O O O Hf Hf Hf O O O O O O Hf Hf Hf O O Hf O O O O O O Hf O Nb Nb O O O O O In Nb O Nb O O O O In O O O O In O O In O In O Nb O O In O O Nb O", "tags": "000101110101011001100000000101101110000000101101110011000101111110111101122221211211221121212222121122221221211221121212221111222112111211111212111111111111111111111111111111111111", "positions_angstrom": [[1.98, 3.914, 7.954], [7.871, 2.614, 8.072], [5.545, 5.747, 6.576], [5.154, 8.254, 10.483], [4.013, 0.08, 5.996], [1.27, 1.929, 11.789], [3.48, 5.152, 10.397], [7.83, 6.31, 13.762], [9.98, 6.447, 5.194], [9.005, 5.355, 14.395], [4.756, 4.007, 8.343], [6.346, 0.904, 11.507], [0.583, 4.335, 8.683], [7.237, 9.629, 9.782], [3.886, 8.773, 11.335], [0.914, 9.46, 8.933], [7.845, 2.907, 6.457], [10.386, 2.543, 12.338], [1.992, 0.026, 9.514], [8.814, 4.104, 5.935], [8.344, 1.584, 5.621], [6.611, 7.559, 8.253], [1.002, 4.284, 5.54], [5.262, 9.753, 6.612], [1.362, 9.98, 6.419], [8.335, 0.04, 6.144], [10.143, 5.045, 6.034], [8.437, 9.5, 13.768], [5.351, 8.254, 5.988], [2.473, 6.707, 13.119], [7.324, 10.382, 14.598], [2.798, 0.661, 8.247], [7.713, 5.858, 12.21], [7.68, 0.179, 10.942], [0.811, 3.817, 20.814], [9.176, 7.733, 5.832], [5.084, 4.227, 6.774], [10.095, 8.07, 7.129], [2.203, 3.553, 6.366], [0.196, 9.522, 7.484], [6.27, 3.27, 6.206], [4.989, 9.603, 8.199], [5.627, 2.287, 11.9], [9.394, 0.018, 7.399], [8.621, 1.305, 10.249], [4.758, 4.292, 9.905], [2.123, 1.965, 6.061], [2.079, 4.727, 11.068], [8.393, 9.934, 12.187], [6.062, 5.143, 10.342], [6.756, 10.362, 6.483], [8.835, 9.25, 5.215], [1.634, 5.47, 12.437], [4.304, 9.633, 12.685], [10.26, 2.956, 8.856], [2.582, 0.539, 6.648], [6.294, 7.138, 6.705], [3.065, 9.803, 10.443], [7.734, 7.048, 6.024], [3.847, 6.03, 13.742], [8.387, 3.962, 10.351], [7.246, 4.61, 11.298], [2.962, 7.572, 11.829], [8.048, 7.896, 13.849], [1.15, 1.031, 10.456], [10.331, 5.324, 7.637], [4.842, 2.832, 10.598], [0.862, 5.071, 10.068], [8.768, 2.676, 9.415], [9.851, 9.781, 14.436], [3.7, 4.014, 5.957], [6.004, 8.76, 9.19], [1.368, 3.442, 17.441], [1.861, 7.324, 24.278], [5.359, 0.641, 25.806], [0.111, 0.954, 23.98], [5.358, 3.448, 25.744], [8.958, 7.428, 22.139], [8.862, 2.074, 24.273], [5.558, 0.484, 19.2], [3.97, 2.633, 19.989], [1.859, 0.641, 25.801], [3.959, 8.199, 21.267], [10.372, 6.505, 20.275], [5.363, 8.701, 25.752], [5.362, 7.325, 24.283], [6.348, 4.668, 20.582], [0.474, 7.249, 16.709], [3.612, 9.99, 25.378], [9.666, 1.742, 19.197], [0.113, 9.992, 25.376], [2.704, 8.45, 17.81], [3.611, 0.955, 23.986], [8.862, 5.889, 25.803], [5.356, 5.887, 25.806], [7.115, 8.733, 23.801], [3.656, 6.706, 18.457], [0.111, 6.207, 23.984], [7.307, 6.408, 21.384], [3.599, 0.255, 18.36], [1.86, 5.888, 25.799], [3.611, 6.208, 23.983], [1.857, 3.448, 25.739], [7.11, 6.209, 23.991], [0.062, 8.736, 19.208], [3.604, 3.478, 23.789], [0.108, 4.737, 25.368], [5.472, 6.896, 17.275], [0.111, 8.728, 23.798], [8.597, 4.846, 21.842], [0.083, 5.335, 21.863], [3.607, 4.738, 25.37], [5.36, 2.074, 24.277], [9.735, 5.216, 17.326], [1.81, 5.713, 18.506], [7.112, 9.991, 25.382], [4.96, 8.293, 19.466], [1.86, 2.073, 24.27], [7.181, 3.147, 21.688], [1.864, 8.699, 25.747], [8.86, 3.45, 25.742], [0.106, 3.479, 23.785], [0.177, 8.396, 21.337], [9.728, 6.985, 18.391], [0.067, 1.728, 21.059], [5.595, 7.297, 22.086], [7.109, 3.482, 23.791], [7.111, 0.959, 23.992], [8.863, 8.7, 25.755], [2.103, 9.17, 20.66], [1.389, 4.638, 15.001], [7.109, 4.739, 25.375], [9.113, 10.267, 18.854], [3.681, 1.554, 21.593], [8.873, 2.166, 22.092], [8.866, 0.642, 25.803], [6.657, 8.166, 18.3], [1.797, 1.733, 22.202], [1.672, 1.216, 19.719], [9.913, 10.303, 20.966], [6.658, 2.11, 19.996], [3.62, 8.732, 23.796], [1.47, 7.059, 22.202], [8.862, 7.327, 24.284], [5.934, 9.89, 17.369], [1.916, 10.038, 18.905], [1.197, 5.374, 16.656], [7.255, 9.866, 19.549], [3.406, 6.568, 20.42], [6.578, 5.882, 14.777], [6.894, 2.7, 15.41], [2.231, 3.167, 11.398], [3.984, 9.643, 16.562], [6.748, 1.023, 16.017], [4.578, 1.996, 13.082], [5.784, 3.618, 18.841], [2.479, 10.154, 15.176], [8.548, 8.476, 17.616], [9.616, 2.89, 15.529], [6.71, 3.438, 12.304], [10.417, 3.849, 13.846], [4.516, 10.39, 20.952], [4.259, 4.658, 18.502], [0.552, 10.496, 17.507], [5.641, 1.999, 17.748], [8.147, 4.296, 16.069], [4.705, 8.266, 15.09], [7.766, 6.902, 19.508], [2.315, 3.73, 19.267], [2.034, 1.073, 12.954], [0.82, 8.879, 15.437], [1.608, 7.506, 14.141], [3.638, 0.48, 13.777], [3.192, 6.048, 16.385], [8.278, 0.811, 17.172], [10.374, 2.006, 17.184], [4.809, 0.703, 15.332], [7.0, 4.424, 17.775], [4.762, 6.518, 15.326], [5.422, 2.26, 22.251]]}, "structure_after_r2SCAN": {"cell_angstrom": [10.5, 10.5, 31.0], "elements": "O O O O O Si O Si O O O O Si O Si O Si O Si O O O O Si O Si Si Si O Si O O O Si O Si Si O Si Si O O Si O O Si O Si O O O O O O O Si Si O O O O Si O O O O O O Si O O Si O Hf O O O O Hf Hf O O Hf O O Hf O O Hf O Hf O O O O O Hf O Hf O O O O O O O Hf O O O Hf Hf Hf O O Hf O Hf Hf O O O Hf Hf Hf O O O O O O Hf Hf Hf O O Hf O O O O O O Hf O Nb Nb O O O O O In Nb O Nb O O O O In O O O O In O O In O In O Nb O O In O O Nb O", "tags": "000101110101011001100000000101101110000000101101110011000101111110111101122221211211221121212222121122221221211221121212221111222112111211111212111111111111111111111111111111111111", "positions_angstrom": [[1.98, 3.914, 7.954], [7.871, 2.614, 8.072], [5.545, 5.747, 6.576], [5.206, 8.241, 10.481], [4.013, 0.08, 5.996], [1.378, 1.869, 11.814], [3.545, 5.112, 10.406], [8.078, 6.236, 13.741], [9.98, 6.447, 5.194], [9.244, 5.262, 14.362], [4.756, 4.007, 8.343], [6.477, 0.9, 11.595], [0.583, 4.335, 8.683], [7.251, 9.644, 9.775], [3.942, 8.749, 11.339], [0.914, 9.46, 8.933], [7.845, 2.907, 6.457], [10.499, 2.478, 12.372], [2.021, -0.011, 9.514], [8.814, 4.104, 5.935], [8.344, 1.584, 5.621], [6.611, 7.559, 8.253], [1.002, 4.284, 5.54], [5.262, 9.753, 6.612], [1.362, 9.98, 6.419], [8.335, 0.04, 6.144], [10.143, 5.045, 6.034], [8.714, 9.414, 13.706], [5.351, 8.254, 5.988], [2.668, 6.616, 13.146], [7.659, 10.281, 14.612], [2.798, 0.661, 8.247], [7.886, 5.829, 12.185], [7.761, 0.149, 10.95], [1.13, 3.658, 20.818], [9.176, 7.733, 5.832], [5.084, 4.227, 6.774], [10.095, 8.07, 7.129], [2.203, 3.553, 6.366], [0.196, 9.522, 7.484], [6.27, 3.27, 6.206], [4.989, 9.603, 8.199], [5.735, 2.288, 11.934], [9.394, 0.018, 7.399], [8.679, 1.273, 10.229], [4.832, 4.267, 9.911], [2.123, 1.965, 6.061], [2.146, 4.678, 11.065], [8.533, 9.857, 12.134], [6.124, 5.138, 10.358], [6.756, 10.362, 6.483], [8.835, 9.25, 5.215], [1.762, 5.414, 12.464], [4.383, 9.641, 12.657], [10.26, 2.956, 8.856], [2.582, 0.539, 6.648], [6.294, 7.138, 6.705], [3.084, 9.721, 10.417], [7.734, 7.048, 6.024], [4.059, 5.948, 13.72], [8.424, 3.926, 10.344], [7.322, 4.604, 11.303], [3.076, 7.522, 11.86], [8.334, 7.815, 13.833], [1.215, 0.988, 10.481], [10.331, 5.324, 7.637], [4.969, 2.806, 10.602], [0.909, 5.031, 10.087], [8.783, 2.648, 9.406], [10.183, 9.667, 14.264], [3.7, 4.014, 5.957], [6.024, 8.77, 9.184], [1.717, 3.338, 17.456], [2.189, 7.113, 24.286], [5.686, 0.43, 25.814], [0.438, 0.744, 23.988], [5.685, 3.237, 25.752], [9.288, 7.232, 22.145], [9.189, 1.863, 24.281], [5.897, 0.342, 19.198], [4.316, 2.549, 19.998], [2.186, 0.43, 25.809], [4.361, 8.102, 21.275], [10.677, 6.33, 20.283], [5.69, 8.49, 25.76], [5.69, 7.114, 24.291], [6.685, 4.504, 20.593], [0.795, 7.134, 16.727], [3.939, 9.779, 25.386], [10.017, 1.612, 19.212], [0.44, 9.781, 25.384], [3.042, 8.345, 17.826], [3.938, 0.745, 23.994], [9.189, 5.678, 25.811], [5.684, 5.677, 25.814], [7.442, 8.522, 23.809], [4.001, 6.608, 18.46], [0.438, 5.997, 23.992], [7.637, 6.241, 21.371], [3.928, 0.119, 18.366], [2.187, 5.677, 25.807], [3.938, 5.997, 23.991], [2.185, 3.237, 25.747], [7.438, 5.998, 23.999], [0.409, 8.569, 19.213], [3.932, 3.267, 23.797], [0.436, 4.526, 25.376], [5.772, 6.816, 17.222], [0.438, 8.517, 23.806], [8.909, 4.666, 21.85], [0.383, 5.159, 21.882], [3.934, 4.527, 25.378], [5.687, 1.863, 24.285], [10.059, 5.088, 17.322], [2.14, 5.611, 18.529], [7.44, 9.78, 25.39], [5.343, 8.187, 19.462], [2.187, 1.862, 24.278], [7.506, 2.968, 21.696], [2.192, 8.488, 25.755], [9.187, 3.239, 25.75], [0.433, 3.268, 23.793], [0.519, 8.2, 21.34], [10.047, 6.829, 18.407], [0.401, 1.563, 21.078], [5.937, 7.122, 22.089], [7.436, 3.271, 23.799], [7.438, 0.748, 24.0], [9.19, 8.489, 25.763], [2.446, 9.022, 20.701], [1.689, 4.496, 15.02], [7.436, 4.528, 25.383], [9.457, 10.129, 18.84], [4.0, 1.443, 21.58], [9.195, 1.977, 22.094], [9.193, 0.431, 25.811], [7.0, 8.046, 18.258], [2.122, 1.569, 22.217], [2.058, 1.076, 19.752], [10.277, 10.14, 20.946], [6.982, 1.96, 19.99], [3.947, 8.521, 23.804], [1.772, 6.851, 22.206], [9.19, 7.116, 24.291], [6.258, 9.766, 17.331], [2.242, 9.886, 18.95], [1.554, 5.279, 16.659], [7.602, 9.735, 19.51], [3.756, 6.499, 20.42], [6.826, 5.819, 14.739], [7.219, 2.592, 15.424], [2.313, 3.12, 11.391], [4.282, 9.563, 16.54], [7.055, 0.913, 16.019], [4.687, 2.023, 13.122], [6.106, 3.487, 18.85], [2.707, 10.111, 15.218], [8.899, 8.34, 17.602], [9.937, 2.778, 15.542], [6.784, 3.463, 12.336], [10.693, 3.784, 13.866], [4.858, 10.276, 20.954], [4.605, 4.567, 18.508], [0.867, 10.375, 17.534], [5.96, 1.871, 17.75], [8.47, 4.181, 16.085], [4.938, 8.175, 15.055], [8.081, 6.766, 19.495], [2.649, 3.64, 19.29], [2.179, 1.035, 12.97], [1.045, 8.807, 15.467], [1.866, 7.395, 14.237], [3.798, 0.475, 13.811], [3.491, 5.933, 16.393], [8.597, 0.704, 17.177], [10.708, 1.917, 17.206], [5.105, 0.608, 15.294], [7.332, 4.3, 17.793], [5.027, 6.428, 15.289], [5.755, 2.076, 22.259]]}, "run_times": ["melt and quench of 2 cells with the learned potential PET-MAD, 64 runs (180 atoms): 2,372 to 5,645 s each on 4 vCPUs (AMD EPYC, Intel Xeon).", "r²SCAN relaxation, 128 runs (180 atoms): 135 to 1,018 s each on 16 vCPUs (AMD EPYC, Intel Xeon).", "HSE06 single point, 4 runs (180 atoms): 771 to 895 s each on 16 vCPUs (AMD EPYC)."]}